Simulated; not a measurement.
{"formula": "GdBiO3", "space_group": "R-3", "property": "altermagnetism and spin splitting", "method": {"name": "r²SCAN", "program": "dft", "known_error": "Its classing of a given order agreed with a second analysis for all 137 antiferromagnets in our tests, so it is as sure as the calculated order and structure."}, "notes": ["The values leave out spin–orbit coupling.", "The remaining notes are on the crystal's structure and ground state.", "With spin–orbit coupling a gap in r²SCAN is usually too narrow, so it needn't be nearer the real one than the gap without.", "r²SCAN can choose the wrong magnetic order, or give one to a crystal that really has none."], "values": {"is_altermagnet": false, "largest_spin_moment_within_a_sphere_μB": 6.85}, "structure": {"cell": {"a": 6.103, "c": 14.778}, "sites": [["Gd", "6c", 0, 0, 0.1365], ["Bi", "6c", 0, 0, 0.3562], ["O", "18f", 0.0405, 0.2867, 0.7454]], "relaxed_in": "r²SCAN", "starting_structure": "a calculated one from the Alexandria database"}, "ground_state": {"method": "r²SCAN", "program": "dft", "energy_above_hull_meV_per_atom": 81, "magnetic_order": "antiferromagnetic"}, "notes_on_the_results": {"notes": ["In the calculated order, spins are opposed in all of the Gd–Gd pairs at 3.63 Å and in all at 4.03 Å. The real crystal's pattern can be another.", "It isn't an altermagnet, since an inversion takes one spin's atoms to the other's, which makes the two spins' bands the same at every k-point. None of the orders that were searched is one.", "The remaining notes are on the crystal's structure and ground state.", "Without spin–orbit coupling, a wide gap in r²SCAN of an oxide of Bi is typically within about 10% of the measured edge of absorption."]}}